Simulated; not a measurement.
{"material": "amorphous SiO₂/largely crystalline HfO₂ with an oxide layer of 75% In and 25% Ti", "family": "dipole layers between amorphous silica and largely crystalline hafnia", "design": {"dopant": "In", "codopant": "Ti", "share": 25}, "added_cations_1e14_per_cm2": {"In": 5.44, "Ti": 1.81}, "method": "Learned potentials made this structure. NEP89 quenched the two films, and PET-MAD relaxed them, and then, with every mass set to 25 u, melted the middle of the stack at 5000 K, held it at 3200 K for 4.5 ps, cooled it to 1400 K in 9 ps and then to 100 K, and relaxed it. r²SCAN at 500 eV (PAW, Γ point, dipole correction) then relaxed it for up to 12 steps, towards 0.12 eV/Å. Atoms tagged 0 stayed where the potentials put them, and those tagged 2 moved as one body. The undoped stacks' and crystalline oxides' values were calculated beforehand in the DFT code, with the same PAW files. A threshold shift is the vacuum step of a blank, which is the same stack with a layer of HfO₂, less this stack's.", "check_against_measurements": "This method missed its check: for six elements, differences between mean shifts were 0.32 V off, where 0.25 was allowed and predicting no change gives 0.44. That supports a large change's direction, and not its size. The other quantities are unchecked. No measured shift was compared for In. Measured with Ti alone, in other stacks: about +0.25 V for 1 nm of its oxide (Maeng et al., Applied Physics Letters 96, 082905, 2010).", "limits": "There is no silicon channel, gate metal or fixed charge, and the layer was put at the interface by hand. The potentials have no explicit long-range electrostatics. PET-MAD's energies favour large dipoles more than r²SCAN's do, so it probably exaggerates differences between layers. The slab's free faces can set its gap. The melt's height is fixed by an assumed volume for each oxide, which the added thickness mostly repeats.", "note": "This is one small glass. Its step scatters from glass to glass by 0.6 to 1.2 V, depending on the layer, so only the mean of many is a prediction. A state's shares are as the DFT code divides it among the atoms, and another division would give other shares.", "zero_of_the_shifts": "The blank only adds HfO₂ to HfO₂, which should shift nothing, yet its vacuum step lies 0.26 ± 0.05 V from that of the stack with no layer, for an unknown cause. So the zero of these shifts is unsure by about that much, and those from the blank were mostly more negative than the measured ones. This layer's mean shift is negative from the blank and positive from the stack with no layer, so the calculation doesn't show which way it moves a threshold.", "threshold_shift_of_all_cells_V": {"mean": -0.043, "standard_error": 0.065, "cells": 127, "mean_from_the_stack_with_no_layer": 0.22}, "r2SCAN": {"vacuum_step_hafnia_less_silica_eV": -1.635, "slab_gap_eV": 3.187, "highest_filled_state_shares": {"O": 0.95, "Si": 0.01, "Hf": 0.03, "Ti": 0.0, "In": 0.01}, "lowest_empty_state_shares": {"O": 0.5, "Si": 0.01, "Hf": 0.05, "Ti": 0.05, "In": 0.39}, "threshold_shift_V": 0.064, "largest_force_left_eV_per_angstrom": 0.09, "dopants": {"In": {"effective_coordination_number": 4.62, "oxygen_bond_angstrom": 2.117, "share_of_its_oxygens_on_Si": 0.18, "share_of_its_oxygens_on_Hf": 0.73}, "Ti": {"effective_coordination_number": 4.43, "oxygen_bond_angstrom": 1.897, "share_of_its_oxygens_on_Si": 0.11, "share_of_its_oxygens_on_Hf": 0.89}}, "Si_O_Si_bridges": 45, "oxygens_on_one_Si": 6, "O_O_bonds": 0}, "structure_from_the_learned_potentials": {"cell_angstrom": [10.5, 10.5, 29.0], "elements": "O Si Si O O Si Si O O Si O O O O O O Si Si O O O O O Si O O O O O Si O O Si Si Si O O O O O Si O Si O O Si O Si O O O O O O Si Si Si O Si O Si O O O O O Si Si Si O O O O O O O Hf O O Hf Hf O Hf O Hf O O Hf O O O Hf O O Hf O Hf O O Hf O O O O Hf O O O Hf Hf O O O Hf O Hf O Hf O O O Hf O Hf O Hf O O O Hf O O Hf O O Hf O Hf O O O Hf O O O Ti O In In O O O In Ti O O In In O O O O O O In", "tags": "011101101001001000001100111100000101100011010011010001100011010011011000122121121211212112122221111211222212211222212111211221121211122122112122111111111111111111111", "positions_angstrom": [[3.617, 1.126, 7.353], [0.432, 1.811, 11.308], [8.171, 0.934, 11.777], [8.063, 0.985, 10.163], [2.63, 7.328, 5.527], [8.557, 5.915, 12.851], [3.159, 1.037, 11.277], [6.095, 4.151, 5.764], [7.24, 5.732, 13.717], [1.507, 3.139, 6.149], [9.418, 0.23, 5.98], [1.958, 8.316, 9.938], [2.141, 4.634, 5.91], [0.182, 6.115, 5.972], [5.953, 2.915, 10.192], [10.441, 2.784, 5.817], [6.279, 2.517, 5.954], [1.749, 6.162, 6.303], [7.219, 9.412, 6.832], [8.988, 1.961, 7.903], [3.869, 10.102, 11.231], [8.264, 9.907, 12.295], [2.459, 2.173, 5.253], [8.832, 9.543, 6.933], [5.704, 3.948, 12.687], [4.966, 7.784, 11.318], [8.666, 8.048, 10.436], [2.59, 8.124, 12.483], [9.32, 8.074, 6.537], [2.61, 7.685, 8.622], [4.846, 8.746, 6.293], [6.202, 2.205, 7.553], [6.778, 5.261, 6.754], [9.14, 8.616, 11.878], [9.443, 6.507, 6.908], [0.138, 1.111, 9.88], [6.827, 1.628, 12.33], [1.699, 2.822, 7.744], [9.465, 6.393, 8.54], [7.808, 2.2, 5.502], [1.389, 7.926, 11.401], [6.729, 6.368, 9.974], [3.26, 8.761, 6.07], [0.944, 6.409, 11.4], [5.09, 1.649, 5.237], [9.194, 1.832, 6.278], [2.928, 1.561, 9.794], [4.038, 8.807, 12.192], [9.324, 9.931, 8.432], [8.714, 5.554, 11.223], [3.969, 6.852, 8.936], [2.619, 8.9, 7.548], [6.53, 4.688, 8.254], [9.573, 1.664, 12.231], [5.679, 2.662, 11.776], [3.077, 2.262, 8.38], [6.088, 8.315, 7.2], [6.265, 6.781, 6.709], [8.398, 6.529, 9.928], [0.846, 3.318, 11.04], [3.602, 1.123, 5.722], [4.152, 2.058, 12.073], [8.343, 5.433, 6.409], [1.749, 6.509, 7.91], [8.974, 7.48, 13.006], [0.213, 8.986, 11.77], [5.746, 3.326, 8.631], [9.26, 0.894, 9.084], [5.365, 7.26, 9.821], [5.972, 8.356, 8.832], [3.092, 10.142, 5.22], [4.138, 3.494, 8.48], [1.402, 0.485, 17.852], [0.305, 7.897, 21.757], [0.353, 9.648, 23.712], [7.008, 9.696, 20.081], [1.719, 9.646, 22.237], [1.609, 8.19, 18.098], [9.18, 1.456, 18.804], [6.968, 2.64, 22.255], [0.43, 7.897, 19.655], [5.557, 0.894, 21.767], [8.087, 2.626, 17.511], [4.068, 1.176, 18.719], [9.56, 4.391, 23.347], [4.338, 7.848, 18.207], [8.412, 9.644, 23.777], [10.137, 4.741, 19.682], [9.862, 2.123, 16.098], [8.079, 4.39, 21.968], [7.924, 3.898, 15.863], [6.968, 6.141, 22.255], [3.155, 9.644, 23.771], [8.414, 6.144, 23.777], [1.719, 2.646, 22.234], [7.421, 8.275, 18.022], [5.917, 7.969, 19.468], [6.833, 0.74, 17.822], [3.097, 2.692, 16.716], [6.971, 9.642, 22.251], [1.689, 9.7, 20.127], [4.548, 9.546, 19.9], [5.598, 2.64, 23.727], [5.552, 4.389, 21.769], [1.718, 6.146, 22.237], [2.834, 7.897, 21.953], [9.481, 6.571, 19.11], [8.083, 7.892, 21.964], [9.558, 7.893, 23.347], [6.001, 4.45, 19.319], [6.653, 6.197, 20.19], [5.554, 7.885, 21.768], [8.413, 2.64, 23.78], [9.56, 0.893, 23.346], [5.599, 6.138, 23.728], [3.14, 9.61, 18.473], [0.303, 4.395, 21.755], [5.74, 0.787, 19.72], [2.297, 5.516, 16.962], [9.654, 4.905, 13.52], [0.355, 2.646, 23.712], [4.789, 1.68, 16.837], [6.561, 2.612, 20.153], [4.301, 4.394, 23.349], [5.598, 9.642, 23.718], [4.188, 6.174, 16.966], [1.25, 6.026, 20.112], [2.836, 0.894, 21.951], [1.512, 3.945, 14.264], [4.301, 7.893, 23.349], [6.043, 3.097, 17.6], [6.177, 5.922, 17.737], [0.397, 0.858, 19.599], [2.832, 4.398, 21.953], [0.354, 6.144, 23.713], [0.5, 0.418, 16.091], [0.307, 0.9, 21.755], [4.303, 0.893, 23.348], [2.14, 0.728, 14.849], [1.374, 2.643, 20.011], [8.085, 0.892, 21.96], [6.253, 4.236, 14.587], [3.156, 2.645, 23.764], [3.156, 6.147, 23.768], [1.17, 9.051, 15.387], [8.312, 9.908, 18.204], [9.688, 9.515, 19.433], [0.899, 4.723, 12.424], [10.119, 4.135, 15.464], [3.294, 7.668, 15.725], [9.834, 6.146, 16.172], [9.282, 9.96, 16.724], [8.177, 6.292, 17.418], [3.13, 9.37, 15.073], [5.088, 2.377, 14.94], [4.109, 4.763, 18.777], [2.312, 3.795, 18.295], [1.166, 7.16, 16.313], [0.243, 4.038, 17.999], [8.213, 4.246, 18.751], [4.396, 9.313, 13.695], [1.715, 1.06, 12.018], [4.838, 5.242, 15.362], [3.954, 10.19, 16.569], [3.018, 2.607, 14.544]]}, "structure_after_r2SCAN": {"cell_angstrom": [10.5, 10.5, 29.0], "elements": "O Si Si O O Si Si O O Si O O O O O O Si Si O O O O O Si O O O O O Si O O Si Si Si O O O O O Si O Si O O Si O Si O O O O O O Si Si Si O Si O Si O O O O O Si Si Si O O O O O O O Hf O O Hf Hf O Hf O Hf O O Hf O O O Hf O O Hf O Hf O O Hf O O O O Hf O O O Hf Hf O O O Hf O Hf O Hf O O O Hf O Hf O Hf O O O Hf O O Hf O O Hf O Hf O O O Hf O O O Ti O In In O O O In Ti O O In In O O O O O O In", "tags": "011101101001001000001100111100000101100011010011010001100011010011011000122121121211212112122221111211222212211222212111211221121211122122112122111111111111111111111", "positions_angstrom": [[3.617, 1.126, 7.353], [0.551, 1.77, 11.272], [8.281, 0.923, 11.786], [8.137, 0.971, 10.181], [2.63, 7.328, 5.527], [8.844, 5.859, 12.797], [3.273, 1.023, 11.256], [6.095, 4.151, 5.764], [7.545, 5.6, 13.663], [1.507, 3.139, 6.149], [9.418, 0.23, 5.98], [2.024, 8.363, 9.946], [2.141, 4.634, 5.91], [0.182, 6.115, 5.972], [5.985, 2.882, 10.177], [10.441, 2.784, 5.817], [6.279, 2.517, 5.954], [1.749, 6.162, 6.303], [7.219, 9.412, 6.832], [8.988, 1.961, 7.903], [4.088, 10.146, 11.151], [8.351, 9.899, 12.324], [2.459, 2.173, 5.253], [8.832, 9.543, 6.933], [5.804, 3.962, 12.654], [5.01, 7.715, 11.28], [8.715, 8.05, 10.457], [2.721, 8.362, 12.502], [9.32, 8.074, 6.537], [2.61, 7.685, 8.622], [4.846, 8.746, 6.293], [6.202, 2.205, 7.553], [6.778, 5.261, 6.754], [9.227, 8.61, 11.888], [9.443, 6.507, 6.908], [0.205, 1.106, 9.835], [6.953, 1.657, 12.332], [1.699, 2.822, 7.744], [9.465, 6.393, 8.54], [7.808, 2.2, 5.502], [1.525, 8.017, 11.445], [6.795, 6.364, 9.953], [3.26, 8.761, 6.07], [1.195, 6.474, 11.514], [5.09, 1.649, 5.237], [9.194, 1.832, 6.278], [3.003, 1.563, 9.794], [4.228, 8.855, 12.119], [9.324, 9.931, 8.432], [8.874, 5.548, 11.165], [3.969, 6.852, 8.936], [2.619, 8.9, 7.548], [6.53, 4.688, 8.254], [9.698, 1.642, 12.205], [5.784, 2.66, 11.768], [3.077, 2.262, 8.38], [6.088, 8.315, 7.2], [6.265, 6.781, 6.709], [8.455, 6.537, 9.925], [1.02, 3.266, 11.012], [3.602, 1.123, 5.722], [4.24, 2.058, 12.102], [8.343, 5.433, 6.409], [1.749, 6.509, 7.91], [9.139, 7.448, 12.994], [0.288, 9.014, 11.77], [5.746, 3.326, 8.631], [9.304, 0.896, 9.075], [5.401, 7.218, 9.784], [5.972, 8.356, 8.832], [3.092, 10.142, 5.22], [4.138, 3.494, 8.48], [1.865, 0.433, 17.711], [0.81, 7.856, 21.602], [0.858, 9.607, 23.557], [7.502, 9.667, 19.942], [2.224, 9.605, 22.082], [2.092, 8.137, 17.953], [9.652, 1.384, 18.669], [7.473, 2.598, 22.1], [0.919, 7.835, 19.502], [6.062, 0.853, 21.612], [8.542, 2.546, 17.374], [4.534, 1.129, 18.59], [10.065, 4.349, 23.192], [4.828, 7.804, 18.095], [8.917, 9.603, 23.622], [10.638, 4.673, 19.516], [10.304, 2.057, 15.981], [8.584, 4.348, 21.814], [8.348, 3.771, 15.71], [7.473, 6.099, 22.1], [3.66, 9.603, 23.616], [8.919, 6.102, 23.622], [2.224, 2.604, 22.079], [7.885, 8.213, 17.9], [6.396, 7.941, 19.353], [7.306, 0.672, 17.675], [3.562, 2.628, 16.572], [7.476, 9.6, 22.096], [2.183, 9.653, 19.982], [5.042, 9.52, 19.77], [6.103, 2.598, 23.573], [6.058, 4.348, 21.614], [2.223, 6.105, 22.082], [3.339, 7.855, 21.798], [9.984, 6.514, 18.941], [8.588, 7.85, 21.809], [10.063, 7.851, 23.192], [6.484, 4.401, 19.146], [7.139, 6.154, 20.024], [6.059, 7.844, 21.613], [8.918, 2.598, 23.626], [10.065, 0.852, 23.191], [6.104, 6.097, 23.573], [3.623, 9.559, 18.351], [0.808, 4.354, 21.601], [6.226, 0.755, 19.564], [2.751, 5.488, 16.878], [9.996, 4.879, 13.409], [0.86, 2.604, 23.558], [5.24, 1.592, 16.694], [7.066, 2.57, 19.994], [4.806, 4.352, 23.194], [6.103, 9.601, 23.563], [4.632, 6.139, 16.848], [1.743, 5.975, 19.959], [3.342, 0.853, 21.796], [1.896, 3.9, 14.161], [4.806, 7.851, 23.194], [6.494, 3.019, 17.452], [6.651, 5.824, 17.537], [0.871, 0.804, 19.448], [3.338, 4.357, 21.798], [0.859, 6.102, 23.559], [0.945, 0.363, 15.958], [0.812, 0.858, 21.6], [4.808, 0.851, 23.193], [2.582, 0.686, 14.729], [1.828, 2.615, 19.855], [8.59, 0.851, 21.806], [6.595, 4.104, 14.517], [3.661, 2.604, 23.609], [3.661, 6.106, 23.614], [1.615, 8.999, 15.292], [8.79, 9.846, 18.08], [10.181, 9.459, 19.295], [1.258, 4.695, 12.35], [10.514, 4.078, 15.348], [3.75, 7.614, 15.584], [10.277, 6.107, 16.013], [9.749, 9.876, 16.6], [8.644, 6.257, 17.289], [3.541, 9.336, 14.959], [5.515, 2.242, 14.804], [4.587, 4.716, 18.636], [2.79, 3.734, 18.143], [1.619, 7.097, 16.173], [0.721, 3.989, 17.826], [8.698, 4.193, 18.584], [4.778, 9.314, 13.565], [1.818, 0.968, 11.966], [5.166, 5.072, 15.288], [4.406, 10.119, 16.449], [3.437, 2.584, 14.411]]}, "run_times": ["melt and quench of 2 cells with the learned potential PET-MAD, 64 runs (165 atoms): 2,012 to 5,506 s each on 4 vCPUs (AMD EPYC, Intel Xeon).", "r²SCAN relaxation, 127 runs (165 atoms): 102 to 1,129 s each on 16 vCPUs (AMD EPYC, Intel Xeon).", "HSE06 single point, 4 runs (165 atoms): 474 to 1,427 s each on 16 vCPUs (AMD EPYC, Intel Xeon)."]}